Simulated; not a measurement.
{"formula": "YAg2", "space_group": "I4/mmm", "property": "plasma frequency and Fermi velocity", "method": {"name": "r²SCAN", "program": "The DFT code and BoltzTraP2 26.3.1", "known_error": "In our tests on 28 metals, its plasma frequencies missed the measured ones by 13% in the median and were mostly too high, most of all in the magnets Fe and FeSn, at 1.7 and 2.6 times the measured."}, "notes": ["BoltzTraP2 interpolated the bands from 278 irreducible k-points. The sums over the Fermi surface are at 300 K, without spin–orbit coupling. The plasma frequency is Drude's, unscreened. All electrons are taken to have one mean free path λ, which isn't calculated. Correlations that make electrons heavier are left out."], "caution": "The crystal's structure or ground state is in some doubt; see the notes after the results.", "structure": {"cell": {"a": 3.715, "c": 9.226}, "sites": [["Y", "2a", 0, 0, 0], ["Ag", "4e", 0, 0, 0.3291]], "relaxed_in": "r²SCAN", "starting_structure": "a calculated one from the Materials Project"}, "values": {"plasma_frequency_eV": 4.62, "rms_fermi_velocity_1e5_m_per_s": 6.78, "resistivity_times_mean_free_path_1e-16_ohm_m2": 16.5, "lowest_plasma_frequency_eV": 4.37, "highest_plasma_frequency_eV": 4.74, "resistivity_times_mean_free_path_along_best_axis_1e-16_ohm_m2": 16.0, "resistivity_times_mean_free_path_along_worst_axis_1e-16_ohm_m2": 17.6}, "ground_state": {"method": "r²SCAN", "program": "dft", "energy_above_hull_meV_per_atom": 0, "magnetic_order": "none"}, "notes_on_the_results": {"notes": ["The plasma frequency is 4.74 eV in the ab plane and 4.37 along c, with a root mean square of 4.62.", "The resistivity times λ is 16.0 × 10⁻¹⁶ Ω m² in the ab plane and 17.6 along c, with a harmonic mean of 16.5.", "The remaining notes are on the crystal's structure and ground state.", "Learned potentials relaxed some other structures of this formula and put them higher, and DFT didn't calculate them, so one may still be lower."]}, "run_times": {"this_property": ["r²SCAN single point with band energies, 3 runs (3 atoms, 864 k-points): from 4 s (bands at 108 k-points) to 5 s (bands at 320 k-points) on 4 vCPUs (AMD EPYC), summing to 14 s.", "BoltzTraP2, band interpolation and Boltzmann transport, 2 runs (3 atoms, 2 bands): 6 s (108 irreducible k-points) and 6 s (278 irreducible k-points) on 4 vCPUs (Intel Xeon).", "Together these used 1.7 vCPU-minutes."]}}